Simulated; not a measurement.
{"formula": "TaRu", "space_group": "P4/mmm", "property": "electron–phonon coupling and superconductivity", "method": {"name": "An attempt at harmonic phonons and their coupling to the electrons by linear response in PBEsol, with spin–orbit coupling", "program": "dft", "known_error": "In our tests on 11 heavy superconductors it gave 0.4 to 3.4 times the measured transition temperatures, and typically 0.8 times."}, "notes": ["The second relaxation has no spin–orbit coupling.", "It's in PBEsol since we don't run r²SCAN's linear response with spin–orbit coupling.", "The remaining notes are on the crystal's structure and ground state.", "A real form can lie above another if it is made at high pressure or temperature. DFT can also misrank two forms, as r²SCAN puts rutile above anatase, and hcp Co above bcc."], "caution": "The crystal's structure or ground state is in some doubt; see the notes after the results.", "structure": {"cell": {"a": 3.044, "c": 3.393}, "sites": [["Ta", "1a", 0, 0, 0], ["Ru", "1d", 0.5, 0.5, 0.5]], "relaxed_in": "r²SCAN", "starting_structure": "a measured one from the Crystallography Open Database"}, "values": {"electron_phonon_coupling_lambda": null, "superconducting_temperature_K": null}, "ground_state": {"method": "r²SCAN", "program": "dft", "energy_above_hull_meV_per_atom": 76, "magnetic_order": "none"}, "notes_on_the_results": {"notes": ["No value is given. In PBEsol it has an imaginary harmonic phonon, of 16.7i meV at q = (0.17, 0.17, 0.5) in the reciprocal axes of the cell that is given. The crystal may distort, or be held by its atoms' own motion, or the functional may be wrong. In that phonon, Ru has 72% of the atoms' mean square displacement and Ta 28%. That displacement is 72% along c and 28% in the plane of a and b. Of the mean square motion between Ru and its nearest neighbours (Ta), 17% is along the bonds and the rest across them. For the linear response, the crystal was first relaxed again in PBEsol, where its volume is 1.5% smaller.", "The remaining notes are on the crystal's structure and ground state.", "The crystal lies 76 meV per atom above another structure of this formula, one from our own calculations in space group P2/m."]}, "run_times": {"this_property": ["PBEsol single point (2 atoms, 288 k-points): 4 s on 4 vCPUs (AMD EPYC).", "PBEsol relaxation, 2 runs (2 atoms): 9 s (2,816 k-points, 5 steps) and 18 s (6,656 k-points, 6 steps) on 4 vCPUs (AMD EPYC).", "PBEsol+SOC DFPT electron–phonon coupling with its ground state, Boltzmann resistivity and Eliashberg equations, stopped early after an imaginary phonon (2 atoms, 1,458 k-points, 54-point q-mesh): 1.9 min on 60 vCPUs (Intel Xeon).", "Together these used 1.9 vCPU-hours."]}}